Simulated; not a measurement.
{"formula": "Y3ZnN", "space_group": "Pnma", "property": "pair of antisites", "of": {"defect": "Y and Zn on each other's sites", "charge": 0}, "method": {"name": "r²SCAN supercell, relaxed in a fixed cell", "program": "dft", "known_error": "It wasn't checked against measurement; in our tests larger cells changed it by up to 0.52 eV, and may change it by more where the two atoms aren't neighbours or leave their sites."}, "notes": ["Two nearby atoms of unlike elements, from among Y and Zn, were exchanged in a supercell of 60 atoms that repeats every 9.5 Å, and all atoms were relaxed in the fixed cell.", "An element's sites are numbered in the order in which the structure lists them."], "caution": "The crystal's structure or ground state is in some doubt; see the notes after the results.", "structure": {"cell": {"a": 6.754, "b": 9.478, "c": 6.641}, "sites": [["Y", "4c", 0.0068, 0.25, 0.0819], ["Y", "8d", 0.2365, 0.041, 0.7358], ["Zn", "4c", 0.4854, 0.25, 0.9876], ["N", "4a", 0, 0, 0]], "relaxed_in": "r²SCAN", "starting_structure": "a calculated one from the Alexandria database"}, "values": {"energy_to_exchange_two_nearby_atoms_eV": 4.74}, "ground_state": {"method": "r²SCAN", "program": "dft", "energy_above_hull_meV_per_atom": 0, "magnetic_order": "none"}, "notes_on_the_results": {"notes": ["The cheapest pair that stays exchanged is Y1–Zn (2.86 Å), whose exchange takes 4.74 eV.", "The mean distance to the atoms that were nearest to each site goes from 2.43 to 2.54 Å with Zn on Y1's site (2 N) and from 3.01 to 3.47 Å with Y on Zn's site (1 Zn and 4 Y, which end at 2.88 to 3.71 Å). Those atoms are each site's nearest before the swap, and needn't be so afterwards. The distances that shorten by 0.4 Å or more, to under 3.6 Å, are 2 Y–Zn from 3.41 to 2.79 Å, 1 Zn–Zn from 3.78 to 2.85 Å, 1 Zn–Zn from 3.29 to 2.86 Å and 2 N–Y from 4.15 to 3.45 Å. In all, 1 Zn and 1 Y move by 1.0 Å.", "A learned potential (PET-OMat) gave DFT its first guesses, and found no other low minimum by pushing the atoms around this pair, leaving aside any in which it goes back. Also relaxed: Y2–Zn (3.55 Å), 0.47 eV higher. Y2–Zn (3.00 Å), Y2–Zn (3.09 Å) and Y2–Zn (3.81 Å) don't count, since on relaxing one of the two atoms goes back to its own site. But the exchange of Y2–Zn (3.00 Å) then leaves another defect, with an atom of Zn 1.2 Å from the nearest Zn site. That takes only about 3.8 eV, on the relaxation's k-points and with no further check, so the crystal may disorder more easily than its swap suggests.", "The remaining notes are on the crystal's structure and ground state.", "The ground state's bands, in r²SCAN, touch or overlap only slightly, and that functional can close a real gap."]}, "run_times": {"this_property": ["The learned potential PET-OMat, relaxations of a supercell with an antisite pair, 2 runs (60 atoms): 30 s (2 defect positions) and 34 s (3 defect positions) on 16 vCPUs.", "r²SCAN relaxation in a fixed cell, 2 runs (60 atoms, 12 k-points): 3.8 min (7 steps) and 8.7 min (4 steps) on 4 vCPUs.", "r²SCAN relaxation in a fixed cell, 2 runs (60 atoms, 12 k-points): 9 s (16 steps) and 11 s (19 steps) on one H100 GPU.", "r²SCAN relaxation in a fixed cell, 3 runs (60 atoms, 12 k-points): from 30 s (5 steps) to 2.5 min (21 steps) on 16 vCPUs, summing to 4.1 min.", "r²SCAN single point, 2 runs (20 atoms): 26 s (36 k-points) and 5.5 min (360 k-points) on 4 vCPUs (Intel Xeon).", "r²SCAN single point (60 atoms, 120 k-points): 7 s on one H100 GPU.", "r²SCAN single point, 2 runs (60 atoms, 120 k-points): 2.4 to 3.2 min each on 16 vCPUs (AMD EPYC).", "Together these used 4.1 vCPU-hours and 27 s of an H100.", "Its runs, timed or not, include those on the perfect crystal."]}}